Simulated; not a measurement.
{"formula": "ErTiSi", "space_group": "P4/nmm", "property": "magnetic moments under pressure", "method": {"name": "r²SCAN, from cells of slightly less and more volume with the shape and atoms relaxed, at 0 K", "program": "our DFT code", "known_error": "In our tests of r²SCAN on three strongly magnetic metals, the net moment's fall with pressure was within 12% of the measured one in two of them, but three times too small in YFe₂, and in 29 crystals whose d ln m/d ln V was 1 or more, another meta-GGA found no magnetic order in half, and typically differed by a factor of two in the rest; none of those tests used our PAW files with 4f in the core."}, "notes": ["The remaining notes are on the crystal's structure and ground state.", "Er is calculated as trivalent, with its 4f electrons held in the core, so their moment and levels are left out. Its PAW file is pslibrary's, regenerated with an added f projector that was set by agreement with VASP.", "r²SCAN can give a metal moments that are too large, or that the real one lacks, and can choose the wrong order."], "structure": {"origin_choice": 2, "cell": {"a": 3.993, "c": 7.561}, "sites": [["Er", "2c", 0.25, 0.25, 0.3481], ["Ti", "2a", 0.75, 0.25, 0], ["Si", "2c", 0.25, 0.25, 0.7588]], "relaxed_in": "r²SCAN", "starting_structure": "a calculated one from the Materials Project"}, "values": {"log_moment_slope_with_log_volume": 0.59, "hydrostatic_bulk_modulus_GPa": 98.4}, "ground_state": {"method": "r²SCAN", "program": "our DFT code", "energy_above_hull_meV_per_atom": 0, "magnetic_order_without_4f_moments": "ferromagnetic"}, "notes_on_the_results": {"notes": ["With 2% less and more volume (steps of 0.02 in ln V), and the shape and atoms relaxed, in the same magnetic order, the pressure changes by +2.05 and −1.89 GPa, which is a bulk modulus of 98.4 GPa. Each 1% of volume changes a by 0.33% and c by 0.33%.", "The integral of the spin density's size, which is 0.43 μB per atom, changes by −1.18% when squeezed and by +1.18% when stretched, so d ln m/d ln V is 0.59. The net moment changes by −0.013 and +0.012 μB per formula unit."]}, "run_times": {"this_property": ["Our DFT code, r²SCAN relaxation in a fixed cell, 5 runs (6 atoms, 810 k-points, spin-polarised): from 17 s (3 steps) to 25 s (2 steps) on 16 vCPUs (AMD EPYC), summing to 99 s."]}}